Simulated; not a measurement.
{"formula": "Y4SiTe2S", "space_group": "P2/m", "property": "optical response and colour of a metal", "method": {"name": "r²SCAN+rVV10", "program": "dft", "known_error": "In our tests on 21 metals, its reflectance near 633 nm missed the measured one by 4 percentage points in the median, but by 19 to 28 in copper, TiN and AuAl₂, and in an earlier test by 38 in VN."}, "notes": ["The spectrum is that of independent particles, without local fields or spin–orbit coupling. The free electrons' damping isn't calculated, but taken as 0.1 eV. The transitions between bands are smeared by 0.1 eV, and their lifetimes, which would smooth peaks and dips, are left out.", "A reflectance is a flat surface's at normal incidence, and the colour is that of its mirror reflection in daylight. They and ε are means over polarisations. The film is free-standing and has that mean ε, and the sunlight is AM1.5G. The sphere is far smaller than the wavelength, and a value for a range is a mean over photon energy.", "The lowest plasmon is taken as the first energy at which ε₁ rises through zero with an ε₂ under 2, or under 5 if that zero is sharp. The strongest peak of energy loss can lie far higher. Over 8 eV ε₁ often grazes zero, so the plasmon can be many eV wide, and another zero could have counted. Its energy hasn't been tested against measurement."], "values": {"unscreened_plasma_energy_of_free_electrons_eV": 3.5, "least_unscreened_plasma_energy_over_polarisations_eV": 2.48, "polarisation_of_plasmon_and_onset": "in the direction in which the crystal conducts best", "lowest_plasmon_eV": 16.31, "interband_onset_eV": null, "reflectance_percent": {"450 nm": 30, "550 nm": 31, "633 nm": 34, "650 nm": 34}, "permittivity_at_633_nm": {"ε1": 4.1, "ε2": 9.0}, "interband_ε2": {"0.5 eV": 16, "0.75 eV": 7.3, "1 eV": 3.8, "1.25 eV": 4.0, "1.5 eV": 9.4, "2 eV": 8.6, "3 eV": 6.9, "5 eV": 8.6}, "colour_CIELAB": {"L*": 63, "a*": 2, "b*": 2, "C*": 3}, "sunlight_absorbed_by_an_opaque_piece_percent": 60, "daylight_through_a_10_nm_film_percent": 48, "width_of_hyperbolic_range_eV": 0.38, "absorption_of_a_small_sphere_in_water_um2_per_um3": {"400 to 700 nm": 17, "700 to 1350 nm": 12}, "mean_interband_ε2_from_800_to_2500_nm": 6.8}, "structure": {"cell": {"a": 7.143, "b": 4.143, "c": 7.417, "beta": 108.88}, "sites": [["Y", "2m", 0.2598, 0, 0.7876], ["Y", "2n", 0.236, 0.5, 0.2159], ["Si", "1a", 0, 0, 0], ["Te", "1f", 0, 0.5, 0.5], ["Te", "1g", 0.5, 0, 0.5], ["S", "1e", 0.5, 0.5, 0]], "relaxed_in": "r²SCAN+rVV10", "starting_structure": "a calculated one from the Alexandria database"}, "ground_state": {"method": "r²SCAN+rVV10", "program": "dft", "energy_above_hull_meV_per_atom": 13, "magnetic_order": "none"}, "notes_on_the_results": {"notes": ["The free electrons' plasma energy is 3.50 eV (4.0 at 4° from a, 3.8 along b and 2.5 nearly perpendicular to the ab plane). The plasmon is given for light polarised in the direction in which the crystal conducts best. That polarisation's ε₁ first rises through zero at 1.37 eV, but with an ε₂ of 4.0 that is too damped to count as a plasmon. With such a loss a zero counts only if its width is under a fifth of its energy, and this one's width is 0.34 eV. The lowest zero that is sharp, or has little loss, is the plasmon at 16.31 eV.", "Up to 8 eV, the mean ε₂ of the transitions between bands has local peaks of 9.1 at 1.6 eV and 9.1 at 4.6 eV. For light polarised in the direction in which the crystal conducts best, the ε₂ of the transitions between bands is already over 1 at 0.3 eV, the lowest energy that is looked at, so no onset is given. A clear window, in which it stays under 1 just above the plasmon, is looked for only where the plasmon lies under 5 eV.", "At 633 nm, by axis, ε is 2.3 + 7.1i along b, 4.7 + 6.7i at 3° from a and 5.4 + 13i nearly perpendicular to the ab plane. Depending on the polarisation, the reflectance runs from 29 to 42%, a contrast of 13 points.", "Between 0.5 and 5 eV, a small sphere of it in water absorbs with its most prominent peak at 1.26 eV, where its cross-section for each volume is 18 μm² per μm³ and ε is −3.2 + 4.1i for the polarisation that absorbs most. By 5 eV that cross-section has risen further, to 41. The sphere's plasmon needs ε₁ near −3.5 and a small ε₂.", "From 0.83 eV to 1.21 eV the crystal is hyperbolic: ε₁ is negative for one polarisation and positive for another, and in both larger in size than ε₂. The loss matters least at 0.91 eV, where ε is −14 + 6.6i along b and 6.2 + 2.8i perpendicular to the ab plane. Its lower end is set by the positive ε₁, and just beyond it ε is 3.4 + 3.4i perpendicular to the ab plane. Its upper end is set by the negative ε₁, and just beyond it ε is −4.3 + 4.4i along a."]}, "run_times": {"this_property": ["r²SCAN+rVV10 single point with independent-particle optics (8 atoms, 288 k-points, 144-point k-mesh for the optics, 122 bands, k·p interpolation between the k-points): 32 s on 16 vCPUs (AMD EPYC)."]}}